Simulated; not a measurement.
{"formula": "K2RhNp3O12", "space_group": "P1", "property": "electric field gradients and quadrupole couplings", "method": {"name": "r²SCAN+U (U = 1 eV on Np)", "program": "dft", "known_error": "In our tests on 74 crystals, none a known magnet or with a U, 83 quadrupole couplings lay typically 10% from the measured ones, but small ones can be far off, and in four salts with nearly degenerate d orbitals Fe's Mössbauer splittings were mostly 1.6 to 3 times too large."}, "notes": ["The gradients are for atoms at rest. Vzz is the tensor's principal value of largest size. A coupling is the size of eQVzz/h, for the isotope's tabulated quadrupole moment Q (Stone, IAEA, INDC(NDS)-0833, 2021). A site's number counts its element's sites in the structure's order.", "Spin–orbit coupling is left out, which can move the gradients at and beside Np. In our tests it moved some heavy elements' by next to nothing, and Bi's in Bi₂Se₃ by over half.", "The gradients are those of the magnetic state, whose order, uneven filling of the orbitals or slight distortion can give a site a gradient or an asymmetry that the structure's symmetry forbids. Where it makes a site's atoms differ, the largest is given. An NQR line leaves out the hyperfine field of that order, which would split it.", "The remaining notes are on the crystal's structure and ground state.", "The ground state's moments on neptunium are the spins alone, without the orbital moments that spin–orbit coupling brings. The real moments on neptunium, and their order, may be quite different, or they may vanish.", "The magnetic orders were compared without spin–orbit coupling, which is strong on Rh, and can change which is lowest.", "r²SCAN+U can choose the wrong magnetic order, or give one to a crystal that really has none."], "caution": "Some of these results are doubtful; see the notes after them.", "values": {"sites": {"K1": {"Vzz_1e21_V_per_m2": 2.09, "asymmetry": 0.64, "Vzz_axis": "at 68° to its shortest bond (to O)", "isotope": "39K", "quadrupole_coupling_size_MHz": 3.04, "highest_NQR_line_MHz": 1.62}, "K2": {"Vzz_1e21_V_per_m2": 1.88, "asymmetry": 0.71, "Vzz_axis": "at 66° to its shortest bond (to O)", "isotope": "39K", "quadrupole_coupling_size_MHz": 2.74, "highest_NQR_line_MHz": 1.48}, "Rh": {"Vzz_1e21_V_per_m2": -15.2, "asymmetry": 0.25}, "Np1": {"Vzz_1e21_V_per_m2": null}, "Np2": {"Vzz_1e21_V_per_m2": null}, "Np3": {"Vzz_1e21_V_per_m2": null}, "O1": {"Vzz_1e21_V_per_m2": 3.77, "asymmetry": 0.22, "isotope": "17O", "quadrupole_coupling_size_MHz": 2.33, "highest_NQR_line_MHz": 0.693}, "O2": {"Vzz_1e21_V_per_m2": 8.19, "asymmetry": 0.62, "isotope": "17O", "quadrupole_coupling_size_MHz": 5.07, "highest_NQR_line_MHz": 1.43}, "O3": {"Vzz_1e21_V_per_m2": 4.39, "asymmetry": 0.58, "isotope": "17O", "quadrupole_coupling_size_MHz": 2.71, "highest_NQR_line_MHz": 0.77}, "O4": {"Vzz_1e21_V_per_m2": 4.3, "asymmetry": 0.63, "isotope": "17O", "quadrupole_coupling_size_MHz": 2.66, "highest_NQR_line_MHz": 0.748}, "O5": {"Vzz_1e21_V_per_m2": 3.84, "asymmetry": 0.24, "isotope": "17O", "quadrupole_coupling_size_MHz": 2.38, "highest_NQR_line_MHz": 0.705}, "O6": {"Vzz_1e21_V_per_m2": 8.19, "asymmetry": 0.78, "isotope": "17O", "quadrupole_coupling_size_MHz": 5.07, "highest_NQR_line_MHz": 1.39}, "O7": {"Vzz_1e21_V_per_m2": 8.48, "asymmetry": 0.31, "isotope": "17O", "quadrupole_coupling_size_MHz": 5.25, "highest_NQR_line_MHz": 1.55}, "O8": {"Vzz_1e21_V_per_m2": 3.82, "asymmetry": 0.44, "isotope": "17O", "quadrupole_coupling_size_MHz": 2.36, "highest_NQR_line_MHz": 0.685}, "O9": {"Vzz_1e21_V_per_m2": 7.24, "asymmetry": 0.33, "isotope": "17O", "quadrupole_coupling_size_MHz": 4.48, "highest_NQR_line_MHz": 1.32}, "O10": {"Vzz_1e21_V_per_m2": 3.83, "asymmetry": 0.56, "isotope": "17O", "quadrupole_coupling_size_MHz": 2.37, "highest_NQR_line_MHz": 0.676}, "O11": {"Vzz_1e21_V_per_m2": 7.32, "asymmetry": 0.52, "isotope": "17O", "quadrupole_coupling_size_MHz": 4.53, "highest_NQR_line_MHz": 1.3}, "O12": {"Vzz_1e21_V_per_m2": 8.36, "asymmetry": 0.4, "isotope": "17O", "quadrupole_coupling_size_MHz": 5.17, "highest_NQR_line_MHz": 1.51}}}, "structure": {"cell": {"a": 7.456, "b": 7.471, "c": 7.516, "alpha": 63, "beta": 62.96, "gamma": 63.89}, "sites": [["K", "1a", 0, 0, 0], ["K", "1a", 0.3531, 0.3389, 0.1799], ["Rh", "1a", 0.8091, 0.5381, 0.5897], ["Np", "1a", 0.3093, 0.5421, 0.5902], ["Np", "1a", 0.8062, 0.5406, 0.0896], ["Np", "1a", 0.8074, 0.0389, 0.5889], ["O", "1a", 0.1091, 0.4823, 0.9346], ["O", "1a", 0.112, 0.4799, 0.5271], ["O", "1a", 0.1476, 0.8387, 0.5292], ["O", "1a", 0.4687, 0.2447, 0.6506], ["O", "1a", 0.5054, 0.5887, 0.2456], ["O", "1a", 0.5072, 0.5936, 0.6604], ["O", "1a", 0.7493, 0.8432, 0.5356], ["O", "1a", 0.7587, 0.8719, 0.8974], ["O", "1a", 0.7617, 0.46, 0.8892], ["O", "1a", 0.8663, 0.2075, 0.2786], ["O", "1a", 0.8663, 0.6062, 0.291], ["O", "1a", 0.8744, 0.2323, 0.6396]], "relaxed_in": "r²SCAN+U (U = 1 eV on Np)", "starting_structure": "a calculated one from the Alexandria database"}, "ground_state": {"method": "r²SCAN+U", "program": "dft", "energy_above_hull_meV_per_atom": 99, "magnetic_order": "ferrimagnetic"}, "notes_on_the_results": {"notes": ["In 10²¹ V/m², Vzz comes out as −12.3 (asymmetry 0.75) at Np1, +24.8 (asymmetry 0.27) at Np2 and +18.0 (asymmetry 0.57) at Np3. That isn't given as a value, since the f shell may be partly filled, and this calculation can't be relied on for which of its orbitals are filled.", "The remaining notes are on the crystal's structure and ground state.", "The crystal's relaxation moved far from the starting structure.", "The crystal's relaxation began in space group R-3m with 18 atoms in the primitive cell, and didn't keep that symmetry.", "The electrons with a U may settle in several states, and this is the lowest that a search found in this cell.", "The crystal has moments on Rh, which has no U, and in our tests on such compounds so narrow a gap in r²SCAN+U was typically a seventh of HSE06's."]}, "run_times": {"this_property": ["r²SCAN+U single point with electric field gradients (18 atoms, 144 k-points, spin-polarised): 3.4 min on 16 vCPUs (Intel Xeon)."]}}